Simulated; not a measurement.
{"formula": "Na2CdSnSe2S2", "space_group": "C2", "property": "effective masses", "method": {"name": "r²SCAN+rVV10 without spin–orbit coupling or phonons, as the bare bands' conductivity masses, averaged over each edge's carriers at 300 K", "program": "The DFT code and BoltzTraP2 26.3.1", "known_error": "In our tests against HSE06 with spin–orbit coupling, r²SCAN's mean masses were 8% off for the electrons of 12 semiconductors and 13% off for the holes of nine, which were mostly too light."}, "notes": ["A carrier's mass is the harmonic mean over directions.", "The distance to the next band is the least at one k-point, among the states within 0.1 eV of the edge.", "Spin–orbit coupling on its heavy atoms can change the masses markedly.", "Coordinates of k are in the reciprocal axes of the conventional cell.", "The remaining notes are on the crystal's structure and ground state.", "The gap in r²SCAN+rVV10 is typically 20 to 30% too narrow, by our tests."], "caution": "The crystal's structure or ground state is in some doubt; see the notes after the results.", "structure": {"cell": {"a": 8.582, "b": 8.531, "c": 6.788, "beta": 128.41}, "sites": [["Na", "2a", 0, 0, 0], ["Na", "2b", 0, 0.2027, 0.5], ["Cd", "2a", 0, 0.458, 0], ["Sn", "2b", 0, 0.6536, 0.5], ["Se", "4c", 0.2189, 0.7623, 0.9426], ["S", "4c", 0.2161, 0.4888, 0.4759]], "relaxed_in": "r²SCAN+rVV10", "starting_structure": "a calculated one from the Open Quantum Materials Database"}, "values": {"electron_mass_mₑ": 0.36, "electron_masses_by_direction_mₑ": {"at 4° from the normal to the ab plane": 0.3, "along b": 0.38, "at 4° from a": 0.42}, "electron_density_of_states_mass_mₑ": 0.34, "effective_density_of_conduction_states_at_300_K_per_cm3": 5.1e+18, "conduction_bottom_at": "Γ", "distance_to_the_next_conduction_band_eV": 0.91, "hole_mass_mₑ": 1.5, "hole_masses_by_direction_mₑ": {"along b": 1.3, "at 4° from a": 1.4, "at 4° from the normal to the ab plane": 2.1}, "hole_density_of_states_mass_mₑ": 3.9, "effective_density_of_valence_states_at_300_K_per_cm3": 1.9e+20, "valence_top_at": "zone-boundary point k = (0, 1, 0)", "distance_to_the_next_valence_band_eV": 0.08}, "ground_state": {"method": "r²SCAN+rVV10", "program": "dft", "energy_above_hull_meV_per_atom": 36, "magnetic_order": "none"}, "notes_on_the_results": {"notes": ["The remaining notes are on the crystal's structure and ground state.", "The crystal's relaxation moved far from the starting structure."]}, "run_times": {"this_property": ["r²SCAN+rVV10 single point with band energies (8 atoms, 60 k-points, bands at 78 k-points): 37 s on 4 vCPUs (Intel Xeon).", "r²SCAN+rVV10 single point with band energies, 4 runs (8 atoms, 60 k-points): from 13 s to 29 s (both of those: bands at 320 k-points) on 16 vCPUs, summing to 83 s.", "BoltzTraP2, band interpolation and Boltzmann transport (8 atoms, 4 bands, 602 irreducible k-points): 8 s on 4 vCPUs (AMD EPYC).", "Together these used 25 vCPU-minutes."]}}